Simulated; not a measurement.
{"formula": "Mn2IBr2F", "space_group": "P3m1", "property": "magnetic ground state among collinear orders", "method": {"name": "r²SCAN+U+rVV10 (U = 1.7 eV on Mn)", "program": "dft", "known_error": "On oxides and halides with a U in our tests, it told rightly whether a magnet has a net moment or is an antiferromagnet in 158 of 184, missed measured ordered moments by 0.3 μB on average, and gave an order to 10 of 11 that really have none. Its competing phases and elements may have used any of our builds. Put on one zero, their energies agreed within 0.13 meV per atom in nine of ten, but about one magnetic run in fifty ended in another state."}, "notes": ["The moments are spins alone, and a site's is that within a sphere whose radius is about 0.4 of its atom's shortest bond.", "A label such as Mn2 counts that element's sites, in the structure's order.", "The values with spin–orbit coupling rest on a further run, with no atom moved and the spins started along c. All the others leave it out.", "In our tests on five chlorides and bromides, the gap in r²SCAN with a U was up to 1.5 eV too narrow. We have tested no fluoride, whose gap may be several eV too narrow.", "With spin–orbit coupling a gap in r²SCAN+U+rVV10 is usually too narrow, so it needn't be nearer the real one than the gap without."], "caution": "Some of these results are doubtful; see the notes after them.", "structure": {"cell": {"a": 3.832, "c": 11.222}, "sites": [["Mn", "1a", 0, 0, 0], ["Mn", "1b", "1/3", "2/3", 0.4076], ["I", "1c", "2/3", "1/3", 0.5644], ["Br", "1a", 0, 0, 0.2691], ["Br", "1b", "1/3", "2/3", 0.8607], ["F", "1c", "2/3", "1/3", 0.058]], "relaxed_in": "r²SCAN+U+rVV10 (U = 1.7 eV on Mn)", "starting_structure": "a calculated one, made by putting other elements into a structure from the Materials Project or the Crystallography Open Database and relaxing it with the learned potential PET-OMat"}, "values": {"magnetic_order": "ferrimagnetic", "kind_of_order_is_decided_in_this_method": false, "net_moment_μB_per_formula_unit": 0.0, "site_moments_μB": {"Mn2": 4.53, "Mn1": -4.39, "I": 0.08, "Br2": -0.05, "Br1": 0.06, "F": -0.05}, "with_spin_orbit": {"sizes_of_spin_moments_μB": {"Mn": {"from": 4.39, "to": 4.53}}}, "without_it_on_the_same_k_points": {"sizes_of_spin_moments_μB": {"Mn": {"from": 4.39, "to": 4.53}}}, "list_of_orders": [{"order": "the ground state's order (spins opposed in none of the Mn2–Mn2 pairs at 3.83 Å, all of the Mn1–Mn2 pairs at 5.10 Å and all at 7.01 Å)", "energy_meV_per_magnetic_atom": -4.0}, {"order": "spins opposed in 2/3 of the Mn2–Mn2 pairs at 3.83 Å, 2/3 of the Mn1–Mn2 pairs at 5.10 Å and 2/3 at 7.01 Å", "energy_meV_per_magnetic_atom": -3.6}, {"order": "spins opposed in none of the Mn2–Mn2 pairs at 3.83 Å, all of the Mn1–Mn2 pairs at 5.10 Å and none at 7.01 Å", "energy_meV_per_magnetic_atom": -3.4}, {"order": "parallel spins", "energy_meV_per_magnetic_atom": 0}]}, "ground_state": {"method": "r²SCAN+U+rVV10", "program": "dft", "energy_above_hull_meV_per_atom": 113}, "notes_on_the_results": {"notes": ["By their coarse meshes of k-points, the list's energies can be several meV off.", "The crystal's relaxation began in space group Cm with 6 atoms in the primitive cell, and ended within 0.03 Å of the higher symmetry of space group P3m1.", "The magnetic order is undecided, since the lowest states are too close to rank with confidence. One of them has a net moment of 5.0 μB per formula unit, and the values are for another. Spins are parallel out to 3.83 Å, and opposed in all of the Mn1–Mn2 pairs at 5.08 Å and in all at 6.36 Å.", "This is the lowest state found from 15 collinear starts. The list's distances and energies, per Mn, are from rougher runs with fewer k-points, on the structure relaxed from parallel spins. With the two compared states relaxed and with the full k-points, this state lies 4.1 meV per Mn below parallel spins. In rougher runs, whose k-points may differ, another magnetic order lies only 0.7 meV per Mn above the one that is given, and has a gap in r²SCAN+U+rVV10 that is about 0.6 eV wider. The list leaves out further states, from −3.4 up."]}}